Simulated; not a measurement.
{"material": "amorphous Ta₇₅Ga₂₅ oxide", "family": "optical oxide films and glasses", "design": {"base": "Ta", "second": "Ga", "second_percent": 25, "third": null, "third_percent": 0, "fourth": null, "fourth_percent": 0}, "nominal_atomic_percent": {"Ga": 7.69, "O": 69.23, "Ta": 23.08}, "method": "One cell of this glass, which learned potentials quenched from the melt and DFT then relaxed. One cell's values scatter about the glass's. Springs kept the hot anions from pairing. So fast a quench leaves more disorder than a real glass has, and the composition may really crystallise or unmix. VASP then calculated the cells in r²SCAN+rVV10 at one k-point, without spin. A cell counts as relaxed if no force is over 0.15 eV/Å. A learned potential proposes how the ions follow a strain or a field, and directions in which it slides are pinned. That can leave one cell's modulus a fifth too high. The moduli are Voigt's averages, an upper bound. Neighbours are counted within 1.32 times the cation's usual distance to its three nearest anions, and their means are over the cations. The mean bond length averages each kind of bond's median. The formation energy is from the elements' crystals and molecules, whose runs had their own cutoff and k-meshes, with no correction. The electrons' responses are plain r²SCAN's. The spectrum is of independent electrons on a finer mesh, with the empty bands raised by HSE06's shift. Tauc's line is fitted where α is 30,000 to 200,000 per cm, and no gap is given where it ends well below the cells' lowest transitions. The index is at 633 nm, from ε∞ in a finite field, with that spectrum's dispersion.", "check_against_measurements": {"summary": "Against measurements on dense films and bulk glasses of oxides and oxynitrides, this method's mean error, and its root-mean-square error in a change, were: density 1% low and 5% (45 cases); Young's modulus 18% low and 21% (29 cases); index 1% high and 3% (34 cases); dielectric constant κ 3% low and 37% (76 cases); Tauc gap 13% low and 23% (31 cases, and 1 with no value). Over amorphous materials of all sorts, they were 1% high and 2% for 50 bond lengths, and 1% high and 13% for 53 coordination numbers. No formation energy or thermal conductivity was compared.", "properties": {"density": {"bar": "met", "least_change_taken_as_resolved": "12%"}, "Young's modulus": {"bar": "missed, with an error in a change of 21% (23% among films), against a bar of 11% and 64% for predicting no change", "least_change_taken_as_resolved": "26%"}, "refractive index": {"bar": "missed, with an error in a change of 4.1% among films, against a bar of 3.5% and 19% for predicting no change", "least_change_taken_as_resolved": "7%"}, "dielectric constant κ": {"bar": "missed, with an error in a change of 37% (45% among films), against a bar of 15% and 90% for predicting no change", "least_change_taken_as_resolved": "57%"}, "Tauc gap": {"bar": "missed, with an error in a change of 23%, against a bar of 9% and 39% for predicting no change", "least_change_taken_as_resolved": "26%"}, "mean bond length": {"bar": "missed, with an error in a change of 2.7% among films, against a bar of 2% and 22% for predicting no change", "least_change_taken_as_resolved": "4%"}, "mean coordination number": {"bar": "missed, with an error in a change of 13% (15% among films), against a bar of 10% and 69% for predicting no change", "least_change_taken_as_resolved": "17%"}}}, "atoms_in_the_cell": {"Ga": 8, "O": 72, "Ta": 24}, "density_g_per_cm3": 6.985, "youngs_modulus_gpa": 82.716, "mean_coordination": 5.344, "mean_bond_length_angstrom": 1.953, "formation_energy_ev_per_atom": -2.824, "static_dielectric_constant": 17.485, "refractive_index": 2.029, "tauc_gap_ev": 4.877, "bulk_modulus_gpa": 60.559, "shear_modulus_gpa": 32.505, "electronic_dielectric_constant": 3.962, "hse06_gap_between_levels_at_gamma_ev": 4.828, "failures": [], "structure_from_the_learned_potential": {"cubic_cell_side_angstrom": 11.433, "positions_angstrom": {"Ga": [[1.698, 2.47, 1.16], [10.185, 2.391, 4.812], [2.984, 8.041, 4.678], [10.25, 0.274, 10.426], [9.294, 6.34, 0.208], [6.647, 6.378, 7.504], [10.841, 10.687, 4.368], [3.296, 5.932, 8.114]], "O": [[2.821, 7.225, 0.918], [3.855, 0.078, 2.938], [3.308, 5.289, 6.391], [6.112, 11.066, 0.194], [5.094, 8.63, 1.305], [7.654, 7.053, 0.97], [1.379, 11.068, 6.962], [1.821, 0.648, 1.273], [9.626, 0.635, 4.194], [6.137, 7.167, 3.2], [7.877, 1.901, 10.948], [3.045, 8.854, 3.034], [10.677, 6.562, 6.966], [10.234, 11.068, 0.691], [1.566, 7.521, 5.691], [6.033, 7.394, 6.049], [3.3, 3.145, 1.773], [9.123, 2.811, 8.13], [0.556, 5.849, 1.236], [0.301, 3.219, 2.04], [4.773, 5.578, 1.449], [7.172, 3.795, 9.177], [6.528, 10.507, 8.366], [5.566, 9.465, 4.049], [5.285, 5.621, 8.534], [4.775, 0.218, 5.94], [7.785, 9.61, 2.027], [9.163, 10.941, 9.102], [1.062, 2.663, 7.995], [5.323, 1.503, 9.594], [1.635, 3.14, 10.901], [7.428, 4.905, 6.697], [8.387, 7.099, 4.244], [5.526, 2.885, 7.511], [7.803, 9.839, 5.45], [0.901, 7.758, 10.296], [2.766, 2.647, 5.41], [10.839, 9.387, 5.717], [0.844, 8.837, 7.974], [7.674, 7.732, 8.12], [4.713, 3.954, 3.864], [3.307, 4.257, 9.098], [8.465, 9.318, 11.004], [10.378, 2.043, 10.682], [1.139, 9.382, 1.355], [8.479, 2.397, 5.604], [10.825, 4.294, 9.535], [7.019, 1.037, 6.988], [3.627, 6.489, 3.923], [6.919, 4.475, 2.521], [3.471, 9.328, 5.849], [9.531, 5.602, 2.088], [8.781, 4.629, 11.236], [10.3, 9.504, 3.103], [6.298, 8.653, 10.151], [3.413, 1.376, 7.719], [0.243, 1.788, 5.609], [10.181, 4.025, 4.117], [5.897, 2.001, 1.751], [1.53, 4.758, 3.916], [9.731, 0.005, 6.699], [1.144, 11.003, 3.882], [3.347, 7.75, 8.181], [0.229, 11.237, 9.31], [9.935, 8.786, 8.433], [10.373, 7.861, 0.835], [11.164, 6.702, 3.831], [3.95, 10.482, 8.403], [1.345, 5.819, 8.636], [5.329, 3.421, 11.168], [9.896, 6.699, 9.914], [6.852, 0.618, 4.122]], "Ta": [[7.537, 3.12, 7.179], [11.195, 7.52, 5.449], [10.882, 10.39, 7.867], [5.153, 0.516, 7.868], [8.188, 0.31, 5.617], [1.198, 3.945, 9.338], [9.168, 3.29, 10.039], [1.791, 1.538, 6.684], [7.824, 9.333, 9.075], [11.2, 7.214, 8.772], [5.197, 11.25, 4.203], [5.032, 3.73, 1.986], [3.121, 4.399, 4.801], [5.23, 3.75, 9.229], [0.988, 7.59, 0.672], [6.922, 8.234, 4.724], [11.304, 4.842, 2.846], [2.148, 10.647, 2.405], [6.628, 9.246, 0.45], [9.583, 9.52, 1.413], [2.733, 9.367, 7.545], [7.749, 6.089, 2.624], [4.222, 7.198, 2.186], [6.183, 1.519, 11.382]]}}, "structure_relaxed_by_dft": {"cubic_cell_side_angstrom": 11.289, "positions_angstrom": {"Ga": [[1.469, 2.252, 0.97], [10.108, 2.243, 5.391], [2.963, 7.912, 4.467], [9.852, 0.404, 10.558], [8.957, 6.8, 10.847], [6.618, 6.568, 7.162], [10.596, 10.697, 4.377], [3.189, 5.993, 7.871]], "O": [[2.681, 6.961, 0.776], [3.589, 11.207, 2.944], [3.404, 5.259, 6.217], [6.846, 10.668, 0.905], [5.159, 8.308, 1.046], [7.274, 6.807, 0.42], [1.643, 10.92, 6.991], [1.686, 0.385, 0.954], [9.341, 0.694, 4.498], [6.791, 6.613, 3.006], [7.701, 2.357, 11.024], [2.903, 8.65, 2.757], [10.655, 6.848, 6.613], [9.963, 10.877, 0.919], [1.612, 8.076, 5.643], [6.179, 7.43, 5.607], [3.079, 2.871, 1.635], [8.903, 2.744, 8.404], [0.509, 5.27, 1.191], [0.204, 2.844, 2.162], [4.701, 5.358, 1.481], [7.233, 4.335, 9.264], [6.599, 10.478, 7.282], [5.622, 9.263, 3.663], [5.252, 6.06, 8.343], [3.968, 0.593, 5.898], [8.007, 8.836, 2.212], [8.153, 11.261, 9.879], [1.168, 2.973, 7.603], [5.454, 0.804, 9.603], [1.609, 2.855, 10.54], [7.273, 4.9, 6.624], [8.891, 7.341, 4.665], [5.376, 3.126, 7.998], [7.891, 9.806, 5.015], [0.523, 7.342, 10.297], [2.547, 2.711, 5.225], [10.754, 9.543, 5.806], [0.884, 8.938, 8.058], [7.573, 7.932, 7.904], [4.751, 3.679, 3.651], [3.244, 4.644, 9.179], [8.797, 8.777, 10.996], [10.208, 2.156, 10.946], [0.675, 9.0, 1.412], [8.35, 2.372, 5.902], [10.799, 4.324, 9.593], [6.477, 1.461, 6.883], [3.831, 6.435, 3.816], [6.84, 3.872, 1.96], [3.777, 9.33, 5.454], [9.346, 5.002, 2.798], [8.852, 4.939, 0.157], [10.329, 9.141, 3.397], [6.489, 9.232, 9.887], [3.228, 1.587, 8.092], [0.023, 1.104, 6.264], [10.841, 3.707, 4.704], [5.525, 1.573, 1.249], [1.84, 4.699, 3.521], [9.036, 11.097, 7.235], [0.966, 11.027, 3.658], [3.274, 7.765, 8.081], [11.087, 0.105, 9.227], [9.835, 9.098, 8.415], [10.078, 7.236, 1.108], [0.168, 6.604, 3.602], [4.004, 10.266, 8.004], [1.213, 5.884, 8.28], [5.064, 3.614, 11.003], [9.528, 6.555, 9.162], [6.266, 0.49, 4.483]], "Ta": [[7.352, 3.227, 7.399], [10.706, 7.691, 4.915], [10.954, 10.575, 7.582], [4.866, 0.636, 7.784], [7.732, 0.28, 5.76], [1.301, 3.995, 9.149], [9.149, 3.476, 10.189], [2.031, 1.554, 6.611], [7.854, 9.657, 8.506], [11.062, 7.278, 8.412], [4.688, 10.771, 4.364], [4.854, 3.32, 1.68], [3.29, 4.383, 4.579], [5.3, 4.391, 9.356], [0.77, 7.05, 0.783], [7.155, 8.151, 4.219], [11.239, 4.485, 3.015], [1.919, 10.387, 2.24], [6.86, 8.839, 0.395], [9.774, 9.146, 1.531], [2.66, 9.187, 7.128], [7.778, 5.404, 1.882], [4.127, 7.02, 1.938], [6.59, 0.905, 11.103]]}}, "run_times": ["melt and quench on the learned potential PET-MAD-S 1.6 (with VASP's single points, to correct its pressure), 6 runs (104 atoms): 10,879 to 11,952 s each on 4 vCPUs (AMD EPYC).", "r²SCAN+rVV10 relaxation in VASP, 6 runs (104 atoms): 1,094 to 8,450 s each on 16 vCPUs (AMD EPYC, Intel Xeon).", "r²SCAN response to a field in VASP, 4 runs (104 atoms): 1,644 to 2,389 s each on 16 vCPUs (AMD EPYC, Intel Xeon).", "r²SCAN+rVV10 force constants in VASP, 4 runs (104 atoms): 1,103 to 1,716 s each on 16 vCPUs (AMD EPYC).", "r²SCAN+rVV10 elastic constants in VASP, 6 runs (104 atoms): 1,791 to 3,433 s each on 16 vCPUs (AMD EPYC, Intel Xeon).", "HSE06 levels in VASP, 4 runs (104 atoms): 375 to 456 s each on 16 vCPUs (AMD EPYC, Intel Xeon).", "r²SCAN optical spectrum in VASP, 4 runs (104 atoms): 684 to 1,436 s each on 16 vCPUs (AMD EPYC)."]}